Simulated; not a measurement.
{"formula": "V2O5", "space_group": "Pbam", "property": "band gap under pressure", "method": {"name": "r²SCAN, from cells of slightly less and more volume with the shape and atoms relaxed, at 0 K", "program": "dft", "known_error": "In our tests of r²SCAN on nine mostly stiff crystals without moments, the gap's dE/d ln V was on average 1.0 eV from the measured one and its dE/dP 7 meV per GPa, though a soft crystal's error per GPa can be many times that."}, "notes": ["The remaining notes are on the crystal's structure and ground state.", "The gap in r²SCAN is typically 20 to 30% too narrow, by our tests."], "caution": "Some of these results are doubtful; see the notes after them.", "structure": {"cell": {"a": 4.875, "b": 12.166, "c": 3.222}, "sites": [["V", "4g", 0.1268, 0.1363, 0], ["O", "2a", 0, 0, 0], ["O", "4g", -0.1519, 0.2079, 0], ["O", "4h", 0.2152, 0.6283, 0.5]], "relaxed_in": "r²SCAN", "starting_structure": "a calculated one from the Materials Project"}, "values": {"gap_slope_with_pressure_meV_per_GPa": 17.3, "gap_slope_with_log_volume_eV": -0.46, "least_direct_gap_slope_with_log_volume_eV": null, "hydrostatic_bulk_modulus_GPa": 26.9}, "measured": ["Measured on V2O5 (Pmmn): bulk modulus 50 GPa."], "ground_state": {"method": "r²SCAN", "program": "dft", "energy_above_hull_meV_per_atom": 62, "band_gap_eV": 1.66, "magnetic_order": "none"}, "notes_on_the_results": {"notes": ["With 2% less and more volume (steps of 0.02 in ln V), and the shape and atoms relaxed, the pressure changes by +0.58 and −0.49 GPa, which is a bulk modulus of 26.9 GPa. Each 1% of volume changes a by 0.95%, b by −0.09% and c by 0.14%.", "The r²SCAN gap changes by +11 meV when squeezed and by −7 meV when stretched, so dE/d ln V is −0.46 eV and dE/dP is 17.3 meV per GPa.", "The least direct gap changes by +8 meV when squeezed and by +3 meV when stretched. Those make no single slope. The squeezed side alone gives a dE/d ln V of −0.39 eV and the stretched side 0.13, and neither counts as a result.", "A slope of under 1 eV in the volume is within the method's error, so even its sign is unsure.", "The remaining notes are on the crystal's structure and ground state.", "The crystal's relaxation moved far from the starting structure.", "The crystal lies 62 meV per atom above another structure of this formula, one from our own calculations in space group P4/n.", "Another structure of this formula, a measured one (COD 2020756) in space group Pmmn, lies 50 meV per atom below the crystal."]}, "run_times": {"this_property": ["r²SCAN relaxation in a fixed cell, 6 runs (14 atoms, 192 k-points): from 8 s (2 steps) to 13 s (6 steps) on 16 vCPUs (AMD EPYC), summing to 64 s.", "r²SCAN single point with band energies, 3 runs (14 atoms, 48 k-points, bands at 42 k-points): 10 to 11 s each on 4 vCPUs (AMD EPYC), summing to 32 s.", "Together these used 19 vCPU-minutes."]}}